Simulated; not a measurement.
{"formula": "C2H12N2O16S3U2", "space_group": "P1", "property": "refractive index and optical absorption", "method": {"name": "r²SCAN+rVV10 by independent particles, moved to HSE06's gap, without excitons, local fields, phonons or spin–orbit coupling", "program": "dft", "known_error": "In our tests on 54 crystals with direct gaps over 1.2 eV, it missed the refractive index measured below the gap by 3% on average, while Abbe numbers were about a quarter too high, and absorption near the edge was often only half the measured."}, "notes": ["Local fields would lower the index and the absorption most for light polarised perpendicular to its layers. In our tests on four layered semiconductors, that index less the one within the layers was 0.2 to 0.6 too high, so a large birefringence may be half the real one, and a small one many times too small or of the wrong sign. With an empty 5f shell, the real absorption can begin far under HSE06's gap. UO₃'s begins about 1 eV under it (Wei et al., Chem. Sci. 16, 6744, 2025), and uranyl salts absorb from 2.5 eV (Skrodzki et al., Sci. Rep. 8, 11629, 2018), though our HSE06 gives UO₂F₂ a gap of 5.0 eV. If p, d or f levels of uranium form a band edge, spin–orbit coupling mixes them, which can brighten a weak or forbidden transition, though not one that parity forbids, and can shrink the spread between polarisations. r²SCAN+rVV10 misplaces the f levels of uranium, so the transitions from or to them are unreliable.", "The onsets share the error of HSE06's gap.", "Coordinates of k are in the reciprocal axes of the conventional cell.", "The remaining notes are on the crystal's structure and ground state.", "Where empty 5f levels set the gap, that in r²SCAN+rVV10 can be far narrower than a hybrid functional's, and we haven't tested it against measurement.", "With spin–orbit coupling a gap in r²SCAN+rVV10 is usually too narrow, so it needn't be nearer the real one than the gap without."], "caution": "Some of these results are doubtful; see the notes after them.", "structure": {"cell": {"a": 8.387, "b": 9.733, "c": 9.781, "alpha": 89.81, "beta": 83.88, "gamma": 90.26}, "sites": [["N", "1a", -0.0018, -0.0065, 0.0011], ["N", "1a", 0.0045, 0.6143, 0.4359], ["N", "1a", 0.1452, 0.1466, 0.4362], ["N", "1a", 0.9621, 0.4901, 0.9586], ["H", "1a", 0.0294, 0.6498, 0.0844], ["H", "1a", 0.0094, 0.7141, 0.6266], ["H", "1a", 0.0243, 0.1618, 0.438], ["H", "1a", 0.0221, 0.1866, 0.0928], ["H", "1a", 0.0572, 0.9347, 0.924], ["H", "1a", 0.071, 0.5435, 0.3767], ["H", "1a", 0.0803, 0.1806, 0.9114], ["H", "1a", 0.0753, 0.479, 0.91], ["H", "1a", 0.1151, 0.5553, 0.6098], ["H", "1a", 0.1319, 0.0233, 0.6142], ["H", "1a", 0.1456, 0.2039, 0.6431], ["H", "1a", 0.1775, 0.0636, 0.3751], ["H", "1a", 0.1977, 0.7051, 0.5241], ["H", "1a", 0.206, 0.1079, 0.0272], ["H", "1a", 0.2019, 0.2332, 0.3936], ["H", "1a", 0.3174, 0.111, 0.5732], ["H", "1a", 0.8185, 0.6347, 0.072], ["H", "1a", 0.8816, 0.0069, 0.9801], ["H", "1a", 0.8934, 0.5722, 0.464], ["H", "1a", 0.8843, 0.4671, 0.8873], ["H", "1a", 0.9468, 0.703, 0.9317], ["H", "1a", 0.9455, 0.4201, 0.0372], ["H", "1a", 0.9871, 0.6996, 0.3768], ["H", "1a", 0.9933, 0.94, 0.0924], ["U", "1a", 0.4353, 0.8255, 0.2266], ["U", "1a", 0.4362, 0.4274, 0.8431], ["U", "1a", 0.689, 0.311, 0.3107], ["U", "1a", 0.6919, 0.9314, 0.7083], ["C", "1a", 0.0826, 0.1272, 0.009], ["C", "1a", 0.0878, 0.6502, 0.5584], ["C", "1a", 0.1881, 0.1192, 0.5773], ["C", "1a", 0.9373, 0.63, 0.0166], ["S", "1a", 0.3243, 0.7822, 0.8846], ["S", "1a", 0.328, 0.4689, 0.2059], ["S", "1a", 0.5656, 0.622, 0.5225], ["S", "1a", 0.5678, 0.1256, 0.0231], ["S", "1a", 0.7895, 0.286, 0.6556], ["S", "1a", 0.805, 0.9574, 0.3458], ["O", "1a", 0.2184, 0.8531, 0.8007], ["O", "1a", 0.2274, 0.4029, 0.3182], ["O", "1a", 0.2552, 0.3626, 0.7877], ["O", "1a", 0.264, 0.8953, 0.3267], ["O", "1a", 0.2901, 0.6181, 0.2071], ["O", "1a", 0.2888, 0.6319, 0.8902], ["O", "1a", 0.2945, 0.4109, 0.0716], ["O", "1a", 0.2988, 0.8372, 0.0277], ["O", "1a", 0.4584, 0.5592, 0.6343], ["O", "1a", 0.4637, 0.0586, 0.1355], ["O", "1a", 0.4663, 0.6872, 0.4258], ["O", "1a", 0.469, 0.1972, 0.9298], ["O", "1a", 0.4967, 0.7979, 0.8335], ["O", "1a", 0.502, 0.4527, 0.2191], ["O", "1a", 0.5195, 0.225, 0.3924], ["O", "1a", 0.5304, 0.0151, 0.6437], ["O", "1a", 0.5996, 0.7554, 0.1237], ["O", "1a", 0.6093, 0.4951, 0.9073], ["O", "1a", 0.6148, 0.3136, 0.6808], ["O", "1a", 0.631, 0.9287, 0.3486], ["O", "1a", 0.676, 0.2252, 0.0817], ["O", "1a", 0.6742, 0.7228, 0.5773], ["O", "1a", 0.6668, 0.0203, 0.9455], ["O", "1a", 0.6697, 0.5162, 0.45], ["O", "1a", 0.8227, 0.1499, 0.716], ["O", "1a", 0.8314, 0.2756, 0.5031], ["O", "1a", 0.8371, 0.097, 0.2847], ["O", "1a", 0.8475, 0.9598, 0.4898], ["O", "1a", 0.8598, 0.8532, 0.7725], ["O", "1a", 0.8646, 0.3944, 0.2287], ["O", "1a", 0.8859, 0.3927, 0.7091], ["O", "1a", 0.9033, 0.8565, 0.2659]], "relaxed_in": "r²SCAN+rVV10", "starting_structure": "a calculated one from the Materials Project"}, "values": {"refractive_index_at_long_wavelengths": 1.68, "electronic_permittivity": 2.82, "refractive_index_at_589_nm": 1.7, "refractive_index_at_589_nm_by_polarisation": {"at 20° from b": 1.69, "at 20° from c": 1.69, "nearly perpendicular to the bc plane": 1.73}, "birefringence_at_long_wavelengths": 0.047, "birefringence_at_589_nm": 0.044, "abbe_number": 37, "onset_of_direct_absorption_at_1_per_μm_eV": 4.36, "onset_above_band_gap_eV": 0.09, "onset_of_direct_absorption_at_10_per_μm_eV": 4.58, "direct_absorption_at_589_nm_per_μm": 0, "efficiency_of_an_ideal_solar_cell_0.5_μm_thick_by_direct_absorption_percent": 0.0}, "ground_state": {"method": "r²SCAN+rVV10", "program": "dft", "energy_above_hull_meV_per_atom": 64, "magnetic_order": "none"}, "notes_on_the_results": {"notes": ["Every transition is moved up by 1.77 eV, which makes the least direct gap 4.27 eV, as in HSE06. That is also its band gap.", "The transition across r²SCAN+rVV10's least direct gap, at the zone-boundary point k = (0.5, 0, 0), is forbidden or nearly so: its Kane energy 2|p|²/m is under 0.01 eV. No transition at that point up to 3.0 eV higher has a mean Kane energy of 1 eV.", "Some polarisation reaches 1 per μm at 4.33 eV, and at 4.43 eV all of them do, a spread of 0.09 eV. The first polarisation lies at 30° from c and the last at 45° from a, 84° apart.", "Up to 11 eV, the mean ε₂, smoothed by 0.1 eV, has peaks of 1.9 at 4.8 eV, 0.69 at 6.4 eV and 1.6 at 8.5 eV.", "Spin–orbit coupling, which is left out, narrows the least direct gap by 0.24 eV, and may move the onsets by as much.", "A uranyl group also absorbs light from about 2.5 eV (Skrodzki et al., 2018, Sci. Rep. 8, 11629), by an excitation within the group, which a band gap leaves out.", "The remaining notes are on the crystal's structure and ground state.", "The ground state's band edges weren't searched for again with spin–orbit coupling, so its gap with that may be too wide."]}, "run_times": {"this_property": ["HSE06 single point with band energies (74 atoms, 12 k-points, bands at 6 k-points): 13 min on 32 vCPUs (AMD EPYC).", "r²SCAN+rVV10 single point with independent-particle optics (74 atoms, 24 k-points, 406 bands, k·p interpolation between the k-points): 2.0 min on 16 vCPUs (AMD EPYC).", "r²SCAN+rVV10 single point with independent-particle optics (74 atoms, 24 k-points, 1 k-point for the optics, 154 empty bands): 1.9 min on 16 vCPUs (AMD EPYC).", "Together these used 8.1 vCPU-hours."]}}